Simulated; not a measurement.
{"step": "H in the O vacancy + H on a nearby anion → the vacancy + H₂, in a cell of charge +2", "site": "a vacancy of O", "place": "1.3 Å into the amorphous Al₂O₃ from interface 2, amorphous InGa₃Zn₂O₈ over amorphous Al₂O₃", "stack": "amorphous Al₂O₃ on amorphous InGa₃Zn₂O₈", "series": ["the reactions of one O vacancy (at O194, a vacancy of O) in a stack of amorphous Al₂O₃ on amorphous InGa₃Zn₂O₈, by the reagent", "the step H in the O vacancy + H on a nearby anion → the vacancy + H₂, in a cell of charge +2, at the O vacancy of amorphous Al₂O₃ in a stack of amorphous Al₂O₃ on amorphous InGa₃Zn₂O₈, by its depth at interface 2, amorphous InGa₃Zn₂O₈ over amorphous Al₂O₃", "H in the O vacancy + H on a nearby anion → the vacancy + H₂, in a cell of charge +2, at the vacancy that O194 leaves in a stack of amorphous Al₂O₃ on amorphous InGa₃Zn₂O₈, and in stacks made from the same glass, by the channel's share of In among In and Ga"], "model": "The clean cell has 270 atoms and is 11.0 × 11.0 Å in the plane. It repeats 14 Å of amorphous InGa₃Zn₂O₈ and 11 Å of amorphous Al₂O₃, with no vacuum. The periodic stack has 14 Å of amorphous InGa₃Zn₂O₈ and 11 Å of amorphous Al₂O₃, with two abrupt interfaces and no hydrogen. Both glasses were melted and quenched together, with walls to keep their cations from mixing, on the learned potential NEP89, and then annealed on the learned potential PET-MAD, while a restraint kept the layers from polarising along the normal. This one was chosen from 8 that r²SCAN relaxed, by their energies, gaps, built-in fields and odd coordinations. It was quenched as InGaZnO₄, and Ga then replaced half of the In, evenly in depth and on the sites with fewer neighbours. r²SCAN aged it by keeping whichever of 1022 local disturbances lowered it, and relaxed its atoms and its period at a fixed area. The glass rearranged on that replacement, with atoms moving by up to 2.2 Å, so a site may have other neighbours than in the InGaZnO₄ stack. It is one model of many possible local structures.", "method": "Plane-wave PAW DFT in our DFT code, with waves that fade out about a cutoff of 510 eV and end at 561, the one k-point (¼, ¼, ¼) and 0.01 eV of Gaussian smearing. A model of springs sketched routes for this step, with its possible partners and the sides from which they meet. A learned potential followed those, and proposed 4 routes. The meta-GGA r²SCAN took a single point at each one's top, and relaxed the ends of the lowest 3, with all atoms free in a fixed lattice. It ran a climbing-image nudged elastic band of five inner images on 1 of them. The screened hybrid HSE06 then relaxed that route's ends and band again. The values in the double range-separated hybrid HISS are single points on HSE06's structures. A charge's periodic images are removed by this study's own solution of Komsa and Pasquarello's model for layered dielectrics. A band edge is the bulk's in the same functional, lined up by the potential in its layer. Every functional's start, top and end were solved with a search for lower electronic states. This is one step at one site of one model, and another mechanism can be lower. The energies have no vibrations, tunnelling or temperature.", "known_errors": "Against 10 measured activation energies of H₂'s reaction with dangling bonds and of the H's loss, with zero-point terms, HSE06 was 0.35 eV off on average (16% of their size). That missed our marks, but beat predicting no change between like cases. The others' mean misses were: HISS 0.36 eV (17%), r²SCAN 0.39 eV (18%). At the Si and Ge of a channel, its barriers counted from H₂ in the gas were on average 0.33 eV too low (21%), and its energies to free an H atom 0.48 eV too high (18%). Some of the measured barriers count from H₂ dissolved in the oxide, which could move that first error by 0.1 eV (6%) either way. Those are all in Si, SiGe, SiC or SiO₂, and no other material's, passivant's or step's energy was checked. In 162 cases drawn at random, a wider search from another seed found a top over 0.1 eV lower in r²SCAN for 11, by up to 1.05 eV (65% of its barrier). In 124 cases, VASP's r²SCAN barrier on the same structures differed by 0.01 eV on average (0.9%).", "notes": ["In r²SCAN another route's start, with the reactants placed otherwise, lies 0.25 eV under this one's, so the barrier from there is that much higher.", "The two paths differ in whether Al177–O207 changes, so some of the functionals' spread may come from that."], "conventions": "The reaction energy is the end's less the start's. Each is this route's own local minimum, with the reactants or the products side by side, and their lowest form can lie well under it. Atoms keep their numbers in the clean stack, but for added ones and the site's own H, which follow those, and z runs across the layers. Each near atom is given in one periodic image, so a bond may cross the cell's edge. An IAO charge is an atom's charge in our DFT code's intrinsic atomic orbitals. This thin cell's gap is wider than the bulk's, so it can hold a carrier on atoms that it would leave in a thick layer.", "bonds_in_HSE06": {"broken": ["Al160–H271", "Al161–O255", "Al181–H271", "O222–H272"], "formed": ["O73–Al181", "Al160–O255", "Al165–O222", "H271–H272"]}, "barrier_eV": {"HSE06": 0.84, "HISS": 0.89, "r²SCAN": 0.74}, "reverse_barrier_eV": {"HSE06": 0.43, "HISS": 0.48, "r²SCAN": 0.41}, "reaction_energy_eV": {"HSE06": 0.41, "HISS": 0.41, "r²SCAN": 0.33}, "agreement_of_the_functionals": {"spread_of_the_barrier": "0.15 eV, or 18% of HSE06's barrier", "all_give_the_reaction_energy_one_sign": true}, "paths": {"HSE06": {"distance_along_it_angstrom": [0.0, 1.16, 2.15, 3.26, 4.47, 5.46, 6.48], "uncorrected_energy_eV": [0.0, 0.16, 0.3, 0.87, 0.51, 0.54, 0.49], "lengths_angstrom": {"O73–Al181": [2.92, 2.07, 1.92, 1.9, 1.88, 1.89, 1.89], "Al160–O255": [3.12, 3.12, 3.11, 2.65, 1.93, 1.92, 1.92], "Al160–H271": [1.68, 1.64, 1.6, 1.96, 2.78, 2.53, 2.85], "Al161–O255": [1.94, 2.0, 2.03, 2.23, 2.79, 2.81, 2.82], "Al165–O222": [2.74, 2.75, 2.74, 2.42, 2.09, 2.03, 2.03], "Al177–H271": [3.18, 2.99, 2.86, 2.9, 2.86, 2.62, 2.84], "Al181–H271": [1.78, 2.03, 2.67, 2.54, 2.45, 2.36, 2.48], "O222–H272": [0.96, 0.96, 0.99, 1.83, 2.22, 2.39, 2.35], "H271–H272": [2.66, 2.25, 1.36, 0.77, 0.75, 0.74, 0.75]}}, "r²SCAN": {"distance_along_it_angstrom": [0.0, 0.85, 1.75, 2.6, 3.43, 4.32, 5.19], "uncorrected_energy_eV": [0.0, 0.12, 0.21, 0.52, 0.77, 0.49, 0.4], "lengths_angstrom": {"O73–Al181": [2.92, 2.33, 1.94, 1.91, 1.9, 1.88, 1.89], "Al160–O255": [3.11, 3.09, 3.14, 3.05, 2.64, 1.96, 1.92], "Al160–H271": [1.68, 1.66, 1.59, 1.64, 1.96, 2.58, 2.87], "Al161–O255": [1.94, 1.99, 2.02, 2.06, 2.24, 2.7, 2.82], "Al165–O222": [2.75, 2.74, 2.81, 2.61, 2.42, 2.22, 2.05], "Al177–O207": [2.02, 2.01, 2.0, 2.02, 2.07, 2.13, 2.41], "Al177–H271": [3.19, 3.08, 2.86, 2.83, 2.89, 2.88, 2.73], "Al181–H271": [1.78, 1.87, 2.52, 2.73, 2.54, 2.41, 2.5], "O222–H272": [0.97, 0.97, 0.97, 1.13, 1.83, 2.01, 2.35], "H271–H272": [2.65, 2.44, 1.75, 1.09, 0.77, 0.74, 0.75]}}}, "hydrogen's_vibrations_in_r²SCAN": {"moving_atoms_with_all_others_held": ["H271", "H272"], "harmonic_modes_per_cm": {"start": [680, 758, 960, 1164, 1654, 3549], "top": [361, 529, 595, 857, 1006, 3909], "end": [314, 466, 511, 615, 693, 4310]}, "note": "The top's unstable mode needs atoms that are held here, so it isn't among these, and the top's zero-point term keeps a mode too many.", "zero_point_energy_to_add_eV": {"barrier": {"H": -0.093, "D": -0.066}, "reverse_barrier": {"H": 0.022, "D": 0.015}, "reaction_energy": {"H": -0.115, "D": -0.081}}}, "rates": {"about": "Estimates as (kT/h) exp(−barrier/kT), with any zero-point term above, and with no entropy or tunnelling. They are for atoms that already lie as at that end, so the supply of a reactant isn't in them. A barrier under 0.15 eV has none, nor has a path with no top between its ends, or an end that is held or that lies over a dip. The isotope ratio is from the harmonic partition functions of the modes above. An error of 0.1 eV is a factor of 18 at 125 °C, and of 6 at 400 °C.", "forward at 125 °C": {"log10_per_second": {"HSE06": 3.5, "HISS": 2.8, "r²SCAN": 4.7}, "spread_in_decades": 1.9, "rate_over_that_with_D_for_every_moving_H": 1.7}, "forward at 400 °C": {"log10_per_second": {"HSE06": 7.6, "HISS": 7.2, "r²SCAN": 8.3}, "spread_in_decades": 1.1, "rate_over_that_with_D_for_every_moving_H": 1.2}, "reverse at 125 °C": {"log10_per_second": {"HSE06": 7.2, "HISS": 6.6, "r²SCAN": 7.5}, "spread_in_decades": 0.9, "rate_over_that_with_D_for_every_moving_H": 1.0}, "reverse at 400 °C": {"log10_per_second": {"HSE06": 9.8, "HISS": 9.4, "r²SCAN": 9.9}, "spread_in_decades": 0.5, "rate_over_that_with_D_for_every_moving_H": 1.0}}, "electrons_in_HSE06": {"gap of amorphous InGa₃Zn₂O₈, eV": 2.86, "start": {"iao_charges": {"H271": -0.24, "H272": 0.39, "Al177": 1.34, "Al160": 1.24, "Al181": 1.28, "O222": -0.77}}, "top": {"iao_charges": {"H271": 0.01, "H272": 0.11, "Al177": 1.31, "Al160": 1.37, "Al181": 1.33, "O222": -0.92}, "localised orbitals over the valence edge of amorphous InGa₃Zn₂O₈": [{"eV": -0.44, "spin": "both", "filling": 1.0, "largest_shares": {"O222": 0.34, "O207": 0.16, "O212": 0.1, "O214": 0.08}}]}, "end": {"iao_charges": {"H271": 0.07, "H272": 0.0, "Al177": 1.33, "Al160": 1.36, "Al181": 1.34, "O222": -0.91}}}, "ends_in_HSE06": {"start": [{"atom": "H271", "bonds_angstrom": {"Al160": 1.681, "Al181": 1.781}, "bond_angles_degrees": [114.1]}, {"atom": "H272", "bonds_angstrom": {"O222": 0.963}}, {"atom": "Al177", "bonds_angstrom": {"O222": 1.739, "O267": 1.747, "O197": 1.856, "O214": 1.899, "O207": 2.009}}, {"atom": "Al160", "bonds_angstrom": {"O73": 1.678, "H271": 1.681, "O244": 1.781, "O89": 1.799}, "bond_angles_degrees": [99.8, 103.5, 104.9, 107.8, 118.1, 120.5]}, {"atom": "Al181", "bonds_angstrom": {"O114": 1.693, "O135": 1.739, "O208": 1.77, "H271": 1.781}, "bond_angles_degrees": [96.9, 101.0, 105.6, 109.0, 110.8, 132.7]}, {"atom": "O222", "bonds_angstrom": {"H272": 0.963, "Al177": 1.739, "Al162": 1.88}, "bond_angles_degrees": [108.9, 115.9, 124.9]}], "end": [{"atom": "H271", "bonds_angstrom": {"H272": 0.747}}, {"atom": "H272", "bonds_angstrom": {"H271": 0.747}}, {"atom": "Al177", "bonds_angstrom": {"O222": 1.736, "O267": 1.778, "O214": 1.86, "O197": 1.953, "O207": 2.171}}, {"atom": "Al160", "bonds_angstrom": {"O73": 1.714, "O244": 1.765, "O89": 1.815, "O255": 1.917}, "bond_angles_degrees": [97.2, 100.9, 101.7, 106.4, 126.1, 127.4]}, {"atom": "Al181", "bonds_angstrom": {"O114": 1.693, "O135": 1.752, "O208": 1.787, "O73": 1.89}, "bond_angles_degrees": [84.4, 88.6, 106.4, 108.8, 122.9, 138.4]}, {"atom": "O222", "bonds_angstrom": {"Al177": 1.736, "Al162": 1.808, "Al165": 2.033}, "bond_angles_degrees": [91.9, 103.6, 161.0]}]}, "near_atoms_in_HSE06_angstrom": {"start": {"H272": [1.3, -0.52, -0.1], "H271": [-0.95, 0.78, 0.47], "O222": [1.57, -0.03, -0.88], "Al160": [-1.87, -0.51, -0.09], "O244": [-1.25, -1.44, -1.48], "Al177": [1.9, 1.66, -0.65], "O97": [0.92, -2.26, 0.29], "Al165": [0.26, -2.38, -1.43], "O214": [2.08, 1.43, 1.23], "O89": [-1.74, -1.62, 1.31], "O73": [-3.43, 0.11, -0.11], "O93": [0.56, -0.81, 2.9], "Ga9": [-0.07, -2.3, 1.97], "O114": [-0.51, 2.87, 1.95], "O267": [0.8, 3.0, -0.88], "Al181": [-1.83, 1.88, 1.56], "Al170": [2.71, -2.37, 0.47], "Al162": [2.71, -0.68, -2.23], "O212": [1.22, -1.76, -2.72], "O236": [-2.1, 2.23, -1.85], "O69": [3.56, -1.16, 1.4], "O207": [2.58, 1.5, -2.53], "Al161": [-2.26, -1.56, -3.03], "O269": [3.18, -2.26, -1.2], "O135": [-2.87, 0.87, 2.51], "O197": [3.43, 2.7, -0.49], "Al148": [3.76, 2.21, 1.32], "O208": [-3.01, 2.84, 0.66], "O255": [-3.97, -1.61, -2.12], "Al166": [-4.17, 1.65, -0.06], "O123": [4.37, 0.06, -1.81], "Al152": [2.28, 4.25, -0.96], "Al191": [-4.2, -2.78, -0.81], "Al142": [4.39, 1.95, -2.04]}, "top, those over 0.1 Å from the start": {"H272": [0.0, 0.0, 0.0], "H271": [-0.42, 0.26, 0.59], "O222": [1.53, -0.17, -0.98], "Al160": [-1.94, -0.71, -0.18], "Al177": [1.87, 1.5, -0.69], "O97": [0.89, -2.44, 0.32], "Al165": [0.41, -2.27, -1.42], "O89": [-1.84, -1.68, 1.29], "O73": [-2.79, 0.7, 0.23], "O93": [0.45, -0.86, 2.9], "O114": [-0.57, 2.43, 1.81], "Al181": [-2.13, 1.85, 1.6], "O212": [1.27, -1.85, -2.84], "O236": [-2.15, 2.35, -1.79], "O207": [2.63, 1.57, -2.6], "Al161": [-2.12, -1.51, -3.11], "O135": [-3.02, 0.89, 2.75], "O208": [-3.17, 3.07, 0.85], "O255": [-3.92, -1.39, -1.8], "Al166": [-4.15, 1.85, -0.02]}, "end, those over 0.1 Å from the start": {"H272": [-0.46, 0.36, 0.29], "H271": [-0.25, 0.22, 0.99], "O222": [1.43, -0.23, -0.98], "Al160": [-2.49, -0.91, -0.36], "O244": [-1.27, -1.37, -1.56], "Al177": [1.76, 1.44, -0.61], "O97": [0.87, -2.41, 0.38], "Al165": [0.42, -1.96, -1.33], "O214": [2.01, 1.32, 1.23], "O89": [-2.01, -1.71, 1.19], "O73": [-2.86, 0.67, 0.18], "O93": [0.35, -0.85, 2.89], "Ga9": [-0.21, -2.35, 1.94], "O114": [-0.62, 2.53, 1.84], "O267": [0.77, 2.89, -0.87], "Al181": [-2.1, 1.78, 1.51], "O212": [1.25, -1.78, -2.85], "O236": [-2.13, 2.34, -1.83], "Al161": [-1.89, -1.52, -3.24], "O135": [-3.01, 0.89, 2.71], "O197": [3.35, 2.56, -0.5], "Al148": [3.67, 2.12, 1.3], "O208": [-3.16, 3.04, 0.81], "O255": [-4.03, -1.33, -1.42], "Al166": [-4.18, 1.86, -0.03], "Al152": [2.21, 4.12, -0.95], "Al191": [-4.38, -2.91, -0.67]}}, "run_times": ["r²SCAN relaxation in our DFT code (270 atoms): 85 s on 16 vCPUs (AMD EPYC).", "r²SCAN single point with a search for lower states in our DFT code, 4 runs (270 to 271 atoms): 129 to 573 s each on 16 vCPUs (AMD EPYC, Intel Xeon).", "sketches of the reaction's routes from a model of springs: 6 s on 2 vCPUs (AMD EPYC).", "searches for saddles and their ends with a learned potential, and not DFT (271 atoms): 92 s on one shared H100.", "r²SCAN single point in our DFT code, 4 runs (271 atoms): 42 to 87 s each on 16 vCPUs (AMD EPYC, Intel Xeon).", "r²SCAN relaxation of a reaction's end in our DFT code, 6 runs (271 atoms): 175 to 411 s each on 16 vCPUs (AMD EPYC, Intel Xeon).", "r²SCAN elastic band in our DFT code (271 atoms): 1,000 s on 16 vCPUs (AMD EPYC).", "HSE06 relaxation in our DFT code (270 atoms): 25 s on one H200.", "HSE06 single point with a search for lower states in our DFT code (270 atoms): 588 s on 32 vCPUs (AMD EPYC).", "HSE06 relaxation of a reaction's end in our DFT code, 2 runs (271 atoms): 17 to 18 s each on one H200.", "HSE06 elastic band in our DFT code (271 atoms): 151 s on one H200.", "HSE06 single point with a search for lower states in our DFT code, 3 runs (271 atoms): 35 to 37 s each on one H200.", "HISS single point with a search for lower states in our DFT code, 3 runs (271 atoms): 48 to 50 s each on one H200.", "HISS single point with a search for lower states in our DFT code (270 atoms): 559 s on 32 vCPUs (AMD EPYC).", "r²SCAN displacements of hydrogen in our DFT code, 3 runs (271 atoms): 281 to 445 s each on 16 vCPUs (AMD EPYC, Intel Xeon)."]}